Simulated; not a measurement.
{"formula": "LaCoAl4", "space_group": "Pmma", "property": "shifts of the vibrations at Γ with pressure", "method": {"name": "harmonic modes at Γ, from force constants by perturbation theory in r²SCAN, in cells with 2% less and more volume, with the shape and atoms relaxed", "program": "The DFT code, with our own scripts for the modes and their slopes", "known_error": "In our only test on a metal, Sb, the slope was nearly twice the measured one, while in 14 insulators without moments, half of 62 measured slopes, all under 10 cm⁻¹ per GPa, were met within 0.4."}, "notes": ["A Grüneisen parameter is −d ln ν/d ln V, and a slope is that times the frequency over the bulk modulus, both at zero pressure and 0 K.", "In our tests, two codes' Grüneisen parameters differed by up to 0.15 for lines above 170 cm⁻¹, and mostly by up to 0.4 for those from 90 to 150, and none under 90 was compared. For a line near 90 cm⁻¹ that pressure softens fast, they were −5.9 and −4.4.", "In our tests on 20 non-magnetic metals in r²SCAN, 1.5 times the k-points along each axis changed the highest line's Grüneisen parameter by 3% or less in 18, and by 10 and 14% in the other two.", "The k-points can move a metal's low modes far: in our tests a denser mesh raised one by half in one metal, and made a large imaginary one real in another."], "caution": "Some of these results are doubtful; see the notes after them.", "structure": {"cell": {"a": 7.663, "b": 4.037, "c": 7.017}, "sites": [["La", "2e", 0.25, 0, 0.3899], ["Co", "2e", 0.25, 0, 0.8208], ["Al", "2a", 0, 0, 0], ["Al", "2f", 0.25, 0.5, 0.0449], ["Al", "4j", 0.072, 0.5, 0.7142]], "relaxed_in": "r²SCAN", "starting_structure": "a measured one from the Crystallography Open Database"}, "values": {"highest_mode_slope_cm-1_per_GPa": 5.1, "highest_mode_gruneisen_parameter": 1.01, "least_gruneisen_parameter_of_modes_from_50_cm-1": 0.88, "modes": [{"frequency_cm-1": 92, "symmetry": "B2g", "allowed_in": "Raman", "gruneisen_parameter": 1.6, "slope_cm-1_per_GPa": 1.7, "kinetic_energy_and_motion": "La 91%"}, {"frequency_cm-1": 97, "symmetry": "B3u", "allowed_in": "infrared", "gruneisen_parameter": 1.5, "slope_cm-1_per_GPa": 1.6, "kinetic_energy_and_motion": "La 47%, Co 34%, Al 19%"}, {"frequency_cm-1": 98, "symmetry": "Ag", "allowed_in": "Raman", "gruneisen_parameter": 1.8, "slope_cm-1_per_GPa": 2.0, "kinetic_energy_and_motion": "La 83%, Al 15%"}, {"frequency_cm-1": 108, "symmetry": "B3g", "allowed_in": "Raman", "gruneisen_parameter": 1.8, "slope_cm-1_per_GPa": 2.3, "kinetic_energy_and_motion": "La 97%"}, {"frequency_cm-1": 138, "symmetry": "B1u", "allowed_in": "infrared", "gruneisen_parameter": 1.9, "slope_cm-1_per_GPa": 3.0, "kinetic_energy_and_motion": "Co 50%, La 42%"}, {"frequency_cm-1": 141, "symmetry": "B2u", "allowed_in": "infrared", "gruneisen_parameter": 1.7, "slope_cm-1_per_GPa": 2.7, "kinetic_energy_and_motion": "La 52%, Co 31%, Al 17%"}, {"frequency_cm-1": 165, "symmetry": "B3g", "allowed_in": "Raman", "gruneisen_parameter": 1.2, "slope_cm-1_per_GPa": 2.2, "kinetic_energy_and_motion": "Co 78%, Al 21%"}, {"frequency_cm-1": 171, "symmetry": "B3u", "allowed_in": "infrared", "gruneisen_parameter": 1.49, "slope_cm-1_per_GPa": 2.9, "kinetic_energy_and_motion": "Al 98%"}, {"frequency_cm-1": 175, "symmetry": "Ag", "allowed_in": "Raman", "gruneisen_parameter": 1.54, "slope_cm-1_per_GPa": 3.0, "kinetic_energy_and_motion": "Co 78%, Al 15%"}, {"frequency_cm-1": 197, "symmetry": "B2u", "allowed_in": "infrared", "gruneisen_parameter": 0.88, "slope_cm-1_per_GPa": 2.0, "kinetic_energy_and_motion": "Al 74%, Co 25%"}, {"frequency_cm-1": 206, "symmetry": "Au", "allowed_in": "neither Raman nor infrared", "gruneisen_parameter": 1.4, "slope_cm-1_per_GPa": 3.3, "kinetic_energy_and_motion": "Al 100%"}, {"frequency_cm-1": 208, "symmetry": "B2g", "allowed_in": "Raman", "gruneisen_parameter": 1.22, "slope_cm-1_per_GPa": 2.9, "kinetic_energy_and_motion": "Al 97%"}, {"frequency_cm-1": 213, "symmetry": "B2g", "allowed_in": "Raman", "gruneisen_parameter": 1.43, "slope_cm-1_per_GPa": 3.5, "kinetic_energy_and_motion": "Al 56%, Co 41%"}, {"frequency_cm-1": 231, "symmetry": "B1u", "allowed_in": "infrared", "gruneisen_parameter": 1.21, "slope_cm-1_per_GPa": 3.2, "kinetic_energy_and_motion": "Al 77%, Co 18%"}, {"frequency_cm-1": 235, "symmetry": "B3u", "allowed_in": "infrared", "gruneisen_parameter": 1.45, "slope_cm-1_per_GPa": 3.9, "kinetic_energy_and_motion": "Al 73%, Co 22%"}, {"frequency_cm-1": 237, "symmetry": "Ag", "allowed_in": "Raman", "gruneisen_parameter": 1.4, "slope_cm-1_per_GPa": 3.8, "kinetic_energy_and_motion": "Al 74%, Co 17%"}, {"frequency_cm-1": 240, "symmetry": "B1u", "allowed_in": "infrared", "gruneisen_parameter": 1.14, "slope_cm-1_per_GPa": 3.1, "kinetic_energy_and_motion": "Al 88%"}, {"frequency_cm-1": 255, "symmetry": "B1g", "allowed_in": "Raman", "gruneisen_parameter": 1.43, "slope_cm-1_per_GPa": 4.2, "kinetic_energy_and_motion": "Al 100%"}, {"frequency_cm-1": 258, "symmetry": "B3u", "allowed_in": "infrared", "gruneisen_parameter": 1.23, "slope_cm-1_per_GPa": 3.6, "kinetic_energy_and_motion": "Al 99%"}, {"frequency_cm-1": 260, "symmetry": "B2g", "allowed_in": "Raman", "gruneisen_parameter": 1.44, "slope_cm-1_per_GPa": 4.2, "kinetic_energy_and_motion": "Al 52%, Co 46%"}, {"frequency_cm-1": 264, "symmetry": "B3g", "allowed_in": "Raman", "gruneisen_parameter": 1.45, "slope_cm-1_per_GPa": 4.3, "kinetic_energy_and_motion": "Al 91%"}, {"frequency_cm-1": 266, "symmetry": "B2u", "allowed_in": "infrared", "gruneisen_parameter": 1.4, "slope_cm-1_per_GPa": 4.2, "kinetic_energy_and_motion": "Al 80%, Co 19%"}, {"frequency_cm-1": 267, "symmetry": "Au", "allowed_in": "neither Raman nor infrared", "gruneisen_parameter": 1.15, "slope_cm-1_per_GPa": 3.5, "kinetic_energy_and_motion": "Al 100%"}, {"frequency_cm-1": 277, "symmetry": "Ag", "allowed_in": "Raman", "gruneisen_parameter": 1.01, "slope_cm-1_per_GPa": 3.2, "kinetic_energy_and_motion": "Al 97%"}, {"frequency_cm-1": 282, "symmetry": "B1u", "allowed_in": "infrared", "gruneisen_parameter": 1.09, "slope_cm-1_per_GPa": 3.5, "kinetic_energy_and_motion": "Al 99%"}, {"frequency_cm-1": 298, "symmetry": "B3g", "allowed_in": "Raman", "gruneisen_parameter": 1.27, "slope_cm-1_per_GPa": 4.3, "kinetic_energy_and_motion": "Al 86%"}, {"frequency_cm-1": 303, "symmetry": "B2g", "allowed_in": "Raman", "gruneisen_parameter": 1.29, "slope_cm-1_per_GPa": 4.4, "kinetic_energy_and_motion": "Al 86%"}, {"frequency_cm-1": 305, "symmetry": "B3u", "allowed_in": "infrared", "gruneisen_parameter": 1.08, "slope_cm-1_per_GPa": 3.7, "kinetic_energy_and_motion": "Al 94%"}, {"frequency_cm-1": 324, "symmetry": "B2u", "allowed_in": "infrared", "gruneisen_parameter": 1.37, "slope_cm-1_per_GPa": 5.0, "kinetic_energy_and_motion": "Al 94%"}, {"frequency_cm-1": 354, "symmetry": "Ag", "allowed_in": "Raman", "gruneisen_parameter": 1.03, "slope_cm-1_per_GPa": 4.1, "kinetic_energy_and_motion": "Al 99%"}, {"frequency_cm-1": 358, "symmetry": "B1u", "allowed_in": "infrared", "gruneisen_parameter": 0.9, "slope_cm-1_per_GPa": 3.7, "kinetic_energy_and_motion": "Al 99%"}, {"frequency_cm-1": 434, "symmetry": "B1u", "allowed_in": "infrared", "gruneisen_parameter": 0.98, "slope_cm-1_per_GPa": 4.8, "kinetic_energy_and_motion": "Al 93%"}, {"frequency_cm-1": 442, "symmetry": "B3u", "allowed_in": "infrared", "gruneisen_parameter": 1.01, "slope_cm-1_per_GPa": 5.1, "kinetic_energy_and_motion": "Al 82%, Co 18%"}], "bulk_modulus_GPa": 88, "percent_change_of_axes_for_1_percent_of_volume": {"a": 0.34, "b": 0.23, "c": 0.43}}, "ground_state": {"method": "r²SCAN", "program": "dft", "energy_above_hull_meV_per_atom": 0, "magnetic_order": "none"}, "notes_on_the_results": {"notes": ["If it's really a metal, free electrons largely hide the infrared lines.", "A separate calculation of its harmonic spectrum, by frozen waves, found no imaginary mode at its own wavevectors."]}, "run_times": {"this_property": ["r²SCAN relaxation in a fixed cell, 8 runs (12 atoms, 384 k-points): from 9 s (2 steps) to 23 s (4 steps) on 16 vCPUs (AMD EPYC), summing to 2.3 min.", "r²SCAN DFPT Γ-point phonons with their ground state, 3 runs (12 atoms, 384 k-points): 13 to 14 min each on 16 vCPUs (AMD EPYC), summing to 41 min.", "Together these used 12 vCPU-hours."]}}